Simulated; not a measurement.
{"formula": "BeF2", "space_group": "P6_222", "property": "electric field gradients and quadrupole couplings", "method": {"name": "r²SCAN", "program": "dft", "known_error": "In our tests on 74 crystals, 83 quadrupole couplings of various elements lay typically 10% from the measured ones, and within 25% four times in five, though small ones can be far off."}, "notes": ["The gradients are for atoms at rest. Vzz is the tensor's principal value of largest size. A coupling is the size of eQVzz/h, for the isotope's tabulated quadrupole moment Q (Stone, IAEA, INDC(NDS)-0833, 2021).", "The remaining notes are on the crystal's structure and ground state.", "A real form can lie above another if it is made at high pressure or temperature. DFT can also misrank two forms, as r²SCAN puts rutile above anatase, and hcp Co above bcc.", "The gap of a halide in r²SCAN is typically 25 to 35% too narrow, by our tests."], "caution": "The crystal's structure or ground state is in some doubt; see the notes after the results.", "structure": {"cell": {"a": 4.862, "c": 5.33}, "sites": [["Be", "3c", 0.5, 0, 0], ["F", "6j", 0.2093, 0.4186, 0.5]], "relaxed_in": "r²SCAN", "starting_structure": "a calculated one from the Materials Project"}, "values": {"sites": {"Be": {"Vzz_1e21_V_per_m2": 0.044, "asymmetry": 0.66, "Vzz_axis": "at right angles to c", "isotope": "9Be", "quadrupole_coupling_size_MHz": 0.056, "highest_NQR_line_MHz": 0.03}, "F": {"Vzz_1e21_V_per_m2": 10.9, "asymmetry": 0.06}}}, "ground_state": {"method": "r²SCAN", "program": "dft", "energy_above_hull_meV_per_atom": 10, "magnetic_order": "none"}, "notes_on_the_results": {"notes": ["The remaining notes are on the crystal's structure and ground state.", "The crystal lies 10 meV per atom above another structure of this formula, a measured one (COD 4324085) in space group P3_121."]}, "run_times": {"this_property": ["r²SCAN single point with electric field gradients (9 atoms, 448 k-points): 5 s on 4 vCPUs (AMD EPYC)."]}}